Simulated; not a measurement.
{"formula": "Li3CrPu2S6", "space_group": "C2/m", "property": "a calculation that gave no result", "of": {"calculation": "an absorption spectrum", "settings": {"gap": "HSE06", "wavelength": 589, "thickness": 500}}, "method": {"name": "an absorption spectrum, for the crystal as relaxed in r²SCAN", "program": "dft"}, "notes": ["The remaining notes are on the crystal's structure and ground state.", "A partly filled 5f shell has several states in r²SCAN, and a calculation can end in one that is up to 0.1 eV per atom above the lowest, with another gap and another ranking of the magnetic orders.", "With moments on an open 5f shell, the gap in r²SCAN was typically one to two thirds of HSE06's in our tests, both without spin–orbit coupling, which may narrow them.", "r²SCAN can choose the wrong magnetic order, or give one to a crystal that really has none."], "caution": "The crystal's structure or ground state is in some doubt; see the notes after the results.", "structure": {"cell": {"a": 6.721, "b": 11.607, "c": 6.462, "beta": 109.39}, "sites": [["Li", "2a", 0, 0, 0], ["Li", "4g", 0, 0.3568, 0], ["Cr", "2d", 0, 0.5, 0.5], ["Pu", "4h", 0, 0.1697, 0.5], ["S", "4i", 0.2722, 0, 0.7324], ["S", "8j", 0.229, 0.3501, 0.7457]], "relaxed_in": "r²SCAN", "starting_structure": "a calculated one from the Alexandria database"}, "ground_state": {"method": "r²SCAN", "program": "dft", "energy_above_hull_meV_per_atom": 54, "magnetic_order": "antiferromagnetic", "kind_of_order_is_decided_in_this_method": false}, "notes_on_the_results": {"notes": ["The electrons settled in another state when the spectrum was calculated.", "The remaining notes are on the crystal's structure and ground state.", "The ground state's moments on plutonium are the spins alone, without the orbital moments that spin–orbit coupling brings. The real moments on plutonium, and their order, may be quite different, or they may vanish.", "The magnetic order is undecided, since the states that were compared may fill their orbitals differently.", "In rougher runs, whose k-points may differ, another magnetic order lies only 0.8 meV per Cr or Pu atom above the one that is given, and has a gap in r²SCAN that is about 0.3 eV wider.", "An earlier run with moments ended about 23 meV per atom below the ground state that is given, in a state of the electrons that the final runs didn't find again. So the crystal's energy is probably too high by about that, and the differences between its magnetic orders are in doubt."]}, "run_times": {"this_calculation": ["r²SCAN single point with independent-particle optics (24 atoms, 96 k-points, 1 k-point for the optics, 92 empty bands, spin-polarised): 5.9 min on 16 vCPUs (Intel Xeon)."]}}